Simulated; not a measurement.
{"formula": "EuPd2Si2", "space_group": "I4/mmm", "property": "Mössbauer parameters", "of": {"nucleus": "151Eu"}, "method": {"name": "r²SCAN", "program": "dft", "known_error": "In our tests its isomer shifts missed 26 measured ones by 1.3 mm/s on average, of a range of 14."}, "notes": ["The parameters are for atoms at rest. Velocities are for the γ ray of 21.54 keV. The coupling is eQVzz, for the ground level's tabulated quadrupole moment Q of +903 mb (Stone, IAEA, INDC(NDS)-0833, 2021).", "The isomer shift is against EuF₃, from the density at the nucleus by a straight line that is fitted to the measured shifts of 26 sites. It spreads the shifts of Eu(II) about half as widely again as they are measured. For Eu(III) it has held only in oxides and a fluoride. Beside Cl and Br, r²SCAN left that ion partly divalent, and its shift 4 mm/s too low. We haven't compared this nucleus's calculated couplings with measured ones.", "Spin–orbit coupling is left out, which can move the gradients at and beside Eu. In our tests it moved some heavy elements' by next to nothing, and Bi's in Bi₂Se₃ by over half.", "The gradients are those of the magnetic state, whose order, uneven filling of the orbitals or slight distortion can give a site a gradient or an asymmetry that the structure's symmetry forbids.", "In a metal, Eu that is really trivalent or of intermediate valence can come out too nearly divalent, with a shift that is several mm/s too low.", "The remaining notes are on the crystal's structure and ground state.", "r²SCAN puts Eu's filled 4f levels too high, which narrows the gap of a compound of divalent Eu or closes it, and its volume can be 5% too small. It also binds trivalent Eu too weakly, by about 0.6 eV for each Eu atom beyond its usual error, in our test against measurement.", "r²SCAN can choose the wrong magnetic order in a metal."], "caution": "The crystal's structure or ground state is in some doubt; see the notes after the results.", "structure": {"cell": {"a": 4.231, "c": 9.941}, "sites": [["Eu", "2a", 0, 0, 0], ["Pd", "4d", 0, 0.5, 0.25], ["Si", "4e", 0, 0, 0.3781]], "relaxed_in": "r²SCAN", "starting_structure": "a calculated one from the Materials Project"}, "values": {"sites": {"Eu": {"isomer_shift_mm_per_s": -7.3, "quadrupole_coupling_mm_per_s": -1.62, "Vzz_1e21_V_per_m2": -1.29, "asymmetry": 0.01, "Vzz_axis": "along c"}}}, "ground_state": {"method": "r²SCAN", "program": "dft", "energy_above_hull_meV_per_atom": 0, "magnetic_order": "antiferromagnetic"}, "notes_on_the_results": {"notes": ["No hyperfine field is given, since in our tests at Eu and Gd its contact part was 3 to 8 times the whole measured field.", "The remaining notes are on the crystal's structure and ground state.", "Learned potentials relaxed some other structures of this formula and put them higher, and DFT didn't calculate them, so one may still be lower."]}, "run_times": {"this_property": ["r²SCAN single point with electric field gradients, 2 runs (10 atoms, spin-polarised): 53 s (1,024 k-points) and 90 s (2,160 k-points) on 16 vCPUs (AMD EPYC)."]}}